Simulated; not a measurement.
{"material": "IrSn₂ on CdS(0001)", "family": "metallic compounds on III–V and II–VI semiconductors", "design": {"semiconductor": "CdS", "face": "(0001)", "contact": "IrSn2"}, "name": "IrSn₂ on CdS(0001)", "semiconductor": "CdS", "semiconductor_face": "(0001)", "contact": "IrSn2", "contact_structure": "relaxed from COD 9009019", "contact_space_group": "Fm-3m", "spin": "none, so any magnetic order is left out", "terminating_element": null, "segregated_element": null, "method": "Periodic cells of alternating semiconductor and contact, each with two interfaces and its own orientation of the contact, which takes the strain. The learned potential PET-MAD chose each cell's endings and arrangement. Our DFT code then relaxed all but the semiconductor's middle in r²SCAN (PAW, 480 eV). A barrier joins r²SCAN's Fermi level to the bulk's HSE06 band edges through the electrostatic potential in that middle, with spin–orbit coupling in the valence edge. It is the named face's, and the interface energy is the mean of that face's and the opposite one's. The interface energy is against the bulk semiconductor and the strained contact, whose strain energy is the learned potential's, at the chemical potentials given, which are in the middle of any range that is left free, and against the pure element for any added atoms. That with no reservoir has each cell at the potentials that favour it least, of those that the two crystals allow. A relaxation has settled once its forces are under 0.12 eV/Å and the next step promises under 0.03 eV, or once they are under 0.35 eV/Å and two steps have gained under 0.03 eV.", "check_against_measurements": {"summary": "This method failed its comparison with measurements on such contacts. Against 47 published barriers of cleanly laid contacts on III–V crystals, nearly all pure metals and two on an antimony-covered face, it was 0.30 eV off (root mean square), and 0.19 eV too low on average. The difference between two contacts on one crystal was 0.22 eV off, which is worse than the 0.17 eV of predicting none, though the difference between two semiconductors under one metal did beat that. These compounds, the ordered alloys and interface energies are unchecked. So these values are this method's, and aren't known to be a real contact's.", "properties": {}}, "notes": ["with one cell, the barrier is that of the arrangement found, and another search could give a different one", "on this polar face the barrier is rough, as the potential's slope in the semiconductor's middle is followed in a straight line to the face", "every interface is clean and at 0 K; the search lets the outer 3 to 4 Å of each crystal mix, which for a reactive metal can take up most or all of the contact, as that may be only 11 Å thick", "the search is short and can miss the lowest arrangement, and the barriers have no image lowering or band bending", "the k-mesh is shifted to leave out the zone's centre, so states at a band's very edge aren't sampled; a negative barrier means that the Fermi level lies in the band, and its size is rough", "VASP supplied the band edges' small steps from the k-mesh to the true extrema, and the spin–orbit shift", "the search could add or remove outer atoms, so the element that meets the contact needn't be the one that usually ends this face", "the comparison with measurements above has no II–VI crystal; in a separate one, electron barriers on ZnS, ZnTe and CdTe were nearly 0.4 eV too low"], "caution": "Some of these results are doubtful; see the notes after them.", "electron_barrier_eV": -0.13, "hole_barrier_eV": 2.29, "hse06_band_gap_eV": 2.16, "interface_energy_J_per_m2": 0.77, "interface_energy_with_no_reservoir_J_per_m2": 1.35, "values_are": "means over the cells", "cells_without_a_result": 0, "barrier_standard_error_eV": 0.14, "barrier_standard_error_is": "from the 0.14 eV by which such a contact's cells usually scatter", "chemical_potentials_against_the_elements_eV": {"Cd": -0.81, "S": -0.81, "Ir": -0.57, "Sn": -0.29}, "cells": [{"contact_face": "(111)", "contact_strains_percent": [7.0, 7.0], "area_angstrom2": 60.2, "formula": "Cd28Ir9S32Sn22", "electron_barrier_eV": -0.13, "hole_barrier_eV": 2.29, "interface_energy_J_per_m2": 0.77, "rough_electron_barrier_at_the_opposite_face_eV": 0.77, "k_mesh": [4, 4, 1], "largest_force_eV_per_angstrom": 0.07, "relaxation_settled": true, "thickest_mixed_layer_angstrom": 0.3, "contact_atoms": 31, "contact_atoms_over_3.6_angstrom_from_the_semiconductors": 19, "structure_from_the_learned_potential": {"lattice_angstrom": [[8.341, 0.0, 0.0], [-4.17, 7.223, 0.0], [1.39, -1.365, 38.126]], "species": ["Ir", "Ir", "Ir", "Sn", "Sn", "S", "Sn", "Sn", "S", "S", "S", "S", "Cd", "Cd", "Cd", "Cd", "S", "S", "S", "S", "Cd", "Cd", "Cd", "Cd", "S", "S", "S", "S", "Cd", "Cd", "Cd", "Cd", "S", "S", "S", "S", "Cd", "Cd", "Cd", "Cd", "S", "S", "S", "S", "Cd", "Cd", "Cd", "Cd", "S", "S", "S", "S", "Cd", "Cd", "Cd", "Cd", "S", "S", "S", "S", "Cd", "Cd", "Cd", "Cd", "S", "S", "S", "Sn", "Sn", "Sn", "Sn", "Sn", "Sn", "Ir", "Ir", "Ir", "Sn", "Sn", "Sn", "Sn", "Sn", "Sn", "Ir", "Ir", "Ir", "Sn", "Sn", "Sn", "Sn", "Sn", "Sn"], "cartesian_positions_angstrom": [[1.299, 6.419, -16.512], [5.834, 3.748, -16.542], [1.349, 1.282, -16.49], [-1.387, 6.199, -15.772], [7.026, 1.392, -16.008], [2.094, 2.4, -14.647], [4.421, 3.514, -14.384], [2.186, 5.222, -14.44], [-2.093, 6.038, -12.57], [-0.165, 2.337, -12.314], [4.28, 2.538, -12.052], [1.989, 5.883, -12.029], [-0.15, 7.239, -11.532], [0.057, -0.01, -11.505], [-1.89, 3.811, -11.295], [1.891, 3.333, -11.337], [4.162, 0.028, -8.951], [4.157, 7.193, -8.929], [-2.065, 3.669, -8.783], [2.063, 3.581, -8.816], [2.059, 6.018, -8.072], [4.185, 2.417, -8.055], [-0.022, 2.354, -8.044], [-2.081, 6.092, -8.031], [2.085, 6.019, -5.5], [4.17, 2.408, -5.5], [-2.085, 6.019, -5.5], [0.0, 2.408, -5.5], [0.0, 0.0, -4.666], [-2.085, 3.612, -4.666], [4.17, 0.0, -4.666], [2.085, 3.612, -4.666], [0.0, 0.0, -2.112], [-2.085, 3.612, -2.112], [4.17, 0.0, -2.112], [2.085, 3.612, -2.112], [2.085, 6.019, -1.277], [4.17, 2.408, -1.277], [-2.085, 6.019, -1.277], [0.0, 2.408, -1.277], [2.085, 6.019, 1.277], [4.17, 2.408, 1.277], [-2.085, 6.019, 1.277], [0.0, 2.408, 1.277], [0.0, 0.0, 2.112], [-2.085, 3.612, 2.112], [4.17, 0.0, 2.112], [2.085, 3.612, 2.112], [0.0, 0.0, 4.666], [-2.085, 3.612, 4.666], [4.17, 0.0, 4.666], [2.085, 3.612, 4.666], [2.085, 6.019, 5.5], [4.17, 2.408, 5.5], [-2.085, 6.019, 5.5], [0.0, 2.408, 5.5], [4.17, 2.406, 8.069], [-2.19, 5.879, 8.07], [2.022, 6.182, 8.068], [0.177, 2.387, 8.069], [-0.173, 7.205, 8.802], [2.161, 3.774, 8.811], [6.356, 3.464, 8.805], [0.003, 0.004, 8.986], [6.572, 2.439, 11.247], [3.029, 0.297, 11.257], [2.97, 4.46, 11.246], [4.206, 7.205, 11.828], [0.016, 4.815, 11.828], [4.185, 2.402, 12.12], [7.027, 2.429, 13.995], [-1.382, 7.166, 14.018], [2.746, 4.848, 14.003], [4.188, 7.22, 14.427], [0.015, 4.818, 14.487], [4.182, 2.402, 14.7], [5.554, 4.764, 15.471], [1.391, 7.265, 15.474], [1.448, 2.415, 15.491], [4.183, 2.402, 17.422], [0.012, 4.838, 17.307], [4.194, 7.222, 17.247], [5.545, 4.786, 18.13], [1.396, 7.269, 18.139], [1.45, 2.402, 18.161], [-1.437, 7.158, 18.952], [7.057, 2.406, 18.898], [2.772, 4.902, 18.907], [5.558, 4.661, 20.839], [1.313, 7.412, 20.843], [1.658, 2.51, 20.864]]}, "structure_relaxed_in_r2scan": {"lattice_angstrom": [[8.341, 0.0, 0.0], [-4.17, 7.223, 0.0], [1.355, -1.347, 38.119]], "species": ["Ir", "Ir", "Ir", "Sn", "Sn", "S", "Sn", "Sn", "S", "S", "S", "S", "Cd", "Cd", "Cd", "Cd", "S", "S", "S", "S", "Cd", "Cd", "Cd", "Cd", "S", "S", "S", "S", "Cd", "Cd", "Cd", "Cd", "S", "S", "S", "S", "Cd", "Cd", "Cd", "Cd", "S", "S", "S", "S", "Cd", "Cd", "Cd", "Cd", "S", "S", "S", "S", "Cd", "Cd", "Cd", "Cd", "S", "S", "S", "S", "Cd", "Cd", "Cd", "Cd", "S", "S", "S", "Sn", "Sn", "Sn", "Sn", "Sn", "Sn", "Ir", "Ir", "Ir", "Sn", "Sn", "Sn", "Sn", "Sn", "Sn", "Ir", "Ir", "Ir", "Sn", "Sn", "Sn", "Sn", "Sn", "Sn"], "cartesian_positions_angstrom": [[1.273, 6.41, -16.552], [5.876, 3.718, -16.576], [1.356, 1.235, -16.533], [-1.356, 6.175, -15.874], [7.022, 1.37, -16.04], [2.094, 2.505, -14.756], [4.453, 3.568, -14.409], [2.176, 5.237, -14.46], [-2.115, 6.023, -12.541], [-0.131, 2.352, -12.29], [4.284, 2.523, -12.076], [1.972, 5.894, -12.037], [-0.162, 7.232, -11.53], [0.042, -0.017, -11.514], [-1.907, 3.784, -11.305], [1.934, 3.359, -11.337], [4.155, 0.028, -8.939], [4.151, 7.192, -8.92], [-2.066, 3.664, -8.78], [2.067, 3.581, -8.806], [2.052, 6.021, -8.081], [4.187, 2.416, -8.064], [-0.022, 2.354, -8.055], [-2.088, 6.088, -8.04], [2.085, 6.019, -5.5], [4.17, 2.408, -5.5], [-2.085, 6.019, -5.5], [0.0, 2.408, -5.5], [0.0, 0.0, -4.666], [-2.085, 3.612, -4.666], [4.17, 0.0, -4.666], [2.085, 3.612, -4.666], [0.0, 0.0, -2.112], [-2.085, 3.612, -2.112], [4.17, 0.0, -2.112], [2.085, 3.612, -2.112], [2.085, 6.019, -1.277], [4.17, 2.408, -1.277], [-2.085, 6.019, -1.277], [0.0, 2.408, -1.277], [2.085, 6.019, 1.277], [4.17, 2.408, 1.277], [-2.085, 6.019, 1.277], [0.0, 2.408, 1.277], [0.0, 0.0, 2.112], [-2.085, 3.612, 2.112], [4.17, 0.0, 2.112], [2.085, 3.612, 2.112], [0.0, 0.0, 4.666], [-2.085, 3.612, 4.666], [4.17, 0.0, 4.666], [2.085, 3.612, 4.666], [2.085, 6.019, 5.5], [4.17, 2.408, 5.5], [-2.085, 6.019, 5.5], [0.0, 2.408, 5.5], [4.173, 2.417, 8.058], [-2.178, 5.892, 8.051], [2.032, 6.191, 8.053], [0.183, 2.402, 8.056], [-0.159, 7.212, 8.826], [2.17, 3.788, 8.835], [6.361, 3.478, 8.823], [0.022, 0.018, 9.011], [6.596, 2.505, 11.259], [3.089, 0.274, 11.257], [2.94, 4.511, 11.263], [4.157, 7.159, 11.851], [0.005, 4.781, 11.888], [4.19, 2.413, 12.128], [7.015, 2.399, 14.032], [-1.37, 7.184, 14.032], [2.755, 4.821, 14.049], [4.194, 7.196, 14.445], [0.022, 4.81, 14.535], [4.176, 2.396, 14.71], [5.574, 4.778, 15.429], [1.394, 7.243, 15.46], [1.438, 2.4, 15.484], [4.195, 2.427, 17.42], [0.01, 4.83, 17.312], [4.199, 7.213, 17.248], [5.542, 4.744, 18.085], [1.352, 7.291, 18.119], [1.498, 2.382, 18.15], [-1.45, 7.118, 18.916], [7.044, 2.372, 18.875], [2.749, 4.874, 18.892], [5.552, 4.687, 20.772], [1.302, 7.418, 20.805], [1.619, 2.496, 20.831]]}}], "notes_on_the_results": {"notes": ["in cell 1 the two interfaces together are rich in the semiconductor's anions, as the search could choose among a face's endings and add atoms; a real contact with fewer to draw on could have another barrier", "at electron barriers under 0.18 eV the Fermi level is inside r²SCAN's own conduction band, whose electrons may hold the barrier up", "the search could add or remove atoms at the chemical potentials given, as if from a reservoir, and the interface energy includes what that gained; had the two crystals been their only source, with pure elements left over, the same cells would give 1.35 J/m², or less if those elements reacted in turn", "the calculated gap is 0.2 to 0.4 eV narrower than the measured one"]}, "run_times": ["structure search with the learned potential PET-MAD (91 atoms): 311 s on 16 vCPUs (Intel Xeon).", "r²SCAN relaxation in our DFT code (91 atoms): 114 s on 16 vCPUs (Intel Xeon).", "r²SCAN single point in our DFT code (91 atoms): 452 s on 16 vCPUs (AMD EPYC)."]}